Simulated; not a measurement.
{"formula": "Sc2RhIrGa4", "space_group": "Amm2", "property": "plasma frequency and Fermi velocity", "method": {"name": "r²SCAN", "program": "The DFT code and BoltzTraP2 26.3.1", "known_error": "In our tests on 28 metals, its plasma frequencies missed the measured ones by 13% in the median and were mostly too high, most of all in the magnets Fe and FeSn, at 1.7 and 2.6 times the measured."}, "notes": ["BoltzTraP2 interpolated the bands from 1777 irreducible k-points. The sums over the Fermi surface are at 300 K, without spin–orbit coupling. The plasma frequency is Drude's, unscreened. All electrons are taken to have one mean free path λ, which isn't calculated. Correlations that make electrons heavier are left out."], "values": {"plasma_frequency_eV": 4.78, "rms_fermi_velocity_1e5_m_per_s": 5.17, "resistivity_times_mean_free_path_1e-16_ohm_m2": 11.7, "lowest_plasma_frequency_eV": 4.34, "highest_plasma_frequency_eV": 5.39, "resistivity_times_mean_free_path_along_best_axis_1e-16_ohm_m2": 9.52, "resistivity_times_mean_free_path_along_worst_axis_1e-16_ohm_m2": 14.2}, "structure": {"cell": {"a": 6.56, "b": 4.206, "c": 9.63}, "sites": [["Sc", "2a", 0, 0, 0], ["Sc", "2b", 0.5, 0, 0.1633], ["Rh", "2a", 0, 0, 0.2827], ["Ir", "2b", 0.5, 0, 0.8775], ["Ga", "4c", 0.1976, 0, 0.7133], ["Ga", "4c", 0.2992, 0, 0.4477]], "relaxed_in": "r²SCAN", "starting_structure": "a calculated one from the Open Quantum Materials Database"}, "ground_state": {"method": "r²SCAN", "program": "dft", "energy_above_hull_meV_per_atom": 34, "magnetic_order": "none"}, "notes_on_the_results": {"notes": ["The plasma frequency is 5.39 eV along b, 4.55 along c and 4.34 along a, with a root mean square of 4.78. On their own k-mesh, these sums have 0.54 states per eV and atom at the Fermi level.", "The resistivity times λ is 9.52 × 10⁻¹⁶ Ω m² along b, 12.4 along c and 14.2 along a, with a harmonic mean of 11.7."]}, "run_times": {"this_property": ["r²SCAN single point with band energies (8 atoms, 320 k-points, bands at 108 k-points): 28 s on 4 vCPUs (AMD EPYC).", "r²SCAN single point with band energies, 6 runs (8 atoms, 320 k-points): from 13 s (bands at 264 k-points) to 42 s (bands at 1,777 k-points) on 16 vCPUs (AMD EPYC), summing to 2.2 min.", "BoltzTraP2, band interpolation and Boltzmann transport, 4 runs (8 atoms, 6 bands): from 4 s (108 irreducible k-points) to 18 s (1,777 irreducible k-points) on 4 vCPUs (AMD EPYC), summing to 37 s.", "Together these used 40 vCPU-minutes."]}}